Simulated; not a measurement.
{"formula": "C8H16Au2N8Zn", "space_group": "C2/m", "property": "Bader charges", "method": {"name": "r²SCAN+rVV10, with Bader's analysis of the density", "program": "our DFT code", "known_error": "In our tests on over 100 crystals, our DFT code's and VASP's mean charges of an element differed by 0.01 e in the median, and by about 0.3 e at most, in perchlorates, where our DFT code's match a calculation with all the electrons."}, "notes": ["Sites are numbered by element in the order of the structure's list, and are given only where an element's atoms differ by 0.05 e or more.", "A Bader charge is not an oxidation state: in a salt it's usually smaller, and in an alloy it also counts how the atoms share the space.", "Our own script averages the atoms' charges, and gives any maximum of the density on a bond between two like atoms of a non-metal or metalloid to those atoms.", "The values leave out spin–orbit coupling.", "The remaining notes are on the crystal's structure and ground state.", "The gap in r²SCAN+rVV10 is typically 20 to 30% too narrow, by our tests.", "With spin–orbit coupling a gap in r²SCAN+rVV10 is usually too narrow, so it needn't be nearer the real one than the gap without."], "values": {"mean_charges_e": {"Zn": 1.29, "Au": 0.29, "C": 0.59, "N": -1.27, "H": 0.22}, "charges_of_unlike_sites_e": {"C1": 0.82, "C2": 0.86, "C3": 0.34, "N1": -1.38, "N2": -1.42, "N3": -1.14, "H1": 0.43, "H2": 0.03, "H3": 0.04, "H4": 0.39}, "mean_basin_volumes_Å3": {"Zn": 9.6, "Au": 26.0, "C": 9.7, "N": 17.0, "H": 5.1}}, "structure": {"cell": {"a": 10.383, "b": 13.021, "c": 6.194, "beta": 121.41}, "sites": [["Zn", "2a", 0, 0, 0], ["Au", "2b", 0, 0.5, 0], ["Au", "2d", 0, 0.5, 0.5], ["C", "4h", 0, 0.3479, 0.5], ["C", "4i", 0.2842, 0, 0.8949], ["C", "8j", 0.0847, 0.2156, 0.0929], ["N", "4h", 0, 0.2587, 0.5], ["N", "4i", 0.1615, 0, 0.8541], ["N", "8j", 0.1234, 0.1226, 0.2502], ["H", "8j", 0.0913, 0.1328, 0.3788], ["H", "8j", 0.119, 0.2859, 0.206], ["H", "8j", 0.1433, 0.2122, -0.0107], ["H", "8j", 0.2368, 0.1114, 0.3484]], "relaxed_in": "r²SCAN+rVV10", "starting_structure": "a measured one from the Crystallography Open Database"}, "ground_state": {"method": "r²SCAN+rVV10", "program": "our DFT code", "energy_above_hull_meV_per_atom": 156, "magnetic_order": "none"}, "notes_on_the_results": {"notes": ["The remaining notes are on the crystal's structure and ground state.", "Its volume ends 7% smaller than in the measured structure from which it began. The calculation leaves out thermal and zero-point expansion."]}, "run_times": {"this_property": ["Our DFT code, r²SCAN+rVV10 single point with Bader charges (35 atoms, 120 k-points): 17 s on 16 vCPUs (AMD EPYC)."]}}